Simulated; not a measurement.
{"material": "amorphous SiO₂/largely crystalline HfO₂ with an oxide layer of 75% Ce and 25% V", "family": "dipole layers between amorphous silica and largely crystalline hafnia", "design": {"dopant": "V", "codopant": "Ce", "share": 75}, "added_cations_1e14_per_cm2": {"Ce": 5.44, "V": 1.81}, "method": "Learned potentials made this structure. NEP89 quenched the two films, and PET-MAD relaxed them, and then, with every mass set to 25 u, melted the middle of the stack at 5000 K, held it at 3200 K for 4.5 ps, cooled it to 1400 K in 9 ps and then to 100 K, and relaxed it. r²SCAN at 500 eV (PAW, Γ point, dipole correction) then relaxed it for up to 12 steps, towards 0.12 eV/Å. Atoms tagged 0 stayed where the potentials put them, and those tagged 2 moved as one body. The undoped stacks' and crystalline oxides' values were calculated beforehand in the DFT code, with the same PAW files. A threshold shift is the vacuum step of a blank, which is the same stack with a layer of HfO₂, less this stack's.", "check_against_measurements": "This method missed its check: for six elements, differences between mean shifts were 0.32 V off, where 0.25 was allowed and predicting no change gives 0.44. That supports a large change's direction, and not its size. The other quantities are unchecked. No measured shift was compared for Ce. No measured shift was compared for V.", "limits": "There is no silicon channel, gate metal or fixed charge, and the layer was put at the interface by hand. The potentials have no explicit long-range electrostatics. PET-MAD's energies favour large dipoles more than r²SCAN's do, so it probably exaggerates differences between layers. The slab's free faces can set its gap. The melt's height is fixed by an assumed volume for each oxide, which the added thickness mostly repeats.", "note": "This is one small glass. Its step scatters from glass to glass by 0.6 to 1.2 V, depending on the layer, so only the mean of many is a prediction. A state's shares are as the DFT code divides it among the atoms, and another division would give other shares.", "zero_of_the_shifts": "The blank only adds HfO₂ to HfO₂, which should shift nothing, yet its vacuum step lies 0.26 ± 0.05 V from that of the stack with no layer, for an unknown cause. So the zero of these shifts is unsure by about that much, and those from the blank were mostly more negative than the measured ones.", "threshold_shift_of_all_cells_V": {"mean": -0.461, "standard_error": 0.061, "cells": 122, "mean_from_the_stack_with_no_layer": -0.198}, "r2SCAN": {"vacuum_step_hafnia_less_silica_eV": 0.081, "slab_gap_eV": 0.318, "highest_filled_state_shares": {"O": 0.96, "Si": 0.0, "Hf": 0.04, "Ce": 0.0, "V": 0.0}, "lowest_empty_state_shares": {"O": 0.04, "Si": 0.0, "Hf": 0.0, "Ce": 0.96, "V": 0.0}, "threshold_shift_V": -1.669, "largest_force_left_eV_per_angstrom": 0.111, "dopants": {"Ce": {"effective_coordination_number": 4.84, "oxygen_bond_angstrom": 2.225, "share_of_its_oxygens_on_Si": 0.28, "share_of_its_oxygens_on_Hf": 0.56}, "V": {"effective_coordination_number": 4.48, "oxygen_bond_angstrom": 1.773, "share_of_its_oxygens_on_Si": 0.2, "share_of_its_oxygens_on_Hf": 0.5}}, "Si_O_Si_bridges": 43, "oxygens_on_one_Si": 10, "O_O_bonds": 0}, "structure_from_the_learned_potentials": {"cell_angstrom": [10.5, 10.5, 29.0], "elements": "O Si O O Si O O O O O O O Si Si O O Si Si O O Si O O O O O O Si Si O Si Si O Si Si Si O Si O O O Si Si O O O O O Si Si O O Si Si O O O O O O Si O O O O Si O O O O Si O O O O Hf O O Hf O O O O O O O Hf O O O O O O Hf O O O O Hf O O O Hf Hf O O Hf Hf O O O O O O O O Hf O Hf O Hf Hf O Hf O Hf O Hf O Hf Hf O Hf O O Hf O Hf Hf O O Hf O Hf Ce V Ce O O O O O O O O O O O O Ce Ce V O O O O Ce O Ce", "tags": "1110101000100111000001001001111110110001010111110001001000010100101100101222221122111122212121221122121111222111111212221222212121112121222112111111111111111111111111111", "positions_angstrom": [[0.904, 4.027, 11.804], [0.586, 8.022, 10.7], [10.462, 1.743, 10.602], [10.174, 3.996, 5.002], [4.158, 3.468, 13.858], [6.128, 1.006, 5.48], [5.576, 1.291, 9.988], [4.032, 7.667, 8.103], [0.287, 7.834, 7.318], [8.171, 8.088, 7.667], [1.084, 0.652, 13.55], [9.475, 1.37, 5.393], [5.433, 10.312, 6.374], [3.453, 4.105, 9.35], [9.989, 8.609, 9.644], [8.574, 10.452, 11.459], [9.619, 8.668, 8.068], [2.504, 10.096, 6.636], [2.319, 4.42, 5.38], [2.261, 8.677, 5.834], [0.765, 8.012, 5.773], [6.912, 6.91, 9.77], [1.303, 0.606, 6.263], [10.314, 9.224, 5.162], [7.311, 8.145, 12.075], [5.412, 8.695, 6.056], [7.575, 3.194, 5.304], [0.788, 5.606, 12.178], [4.815, 0.141, 10.924], [4.928, 3.781, 9.947], [6.57, 6.881, 11.368], [8.864, 1.37, 10.717], [10.243, 4.076, 9.542], [4.936, 7.294, 6.799], [3.66, 5.867, 11.722], [0.75, 3.177, 10.421], [6.409, 2.52, 7.606], [6.594, 1.3, 8.667], [6.242, 6.45, 7.246], [2.225, 3.052, 9.72], [8.523, 5.543, 8.226], [7.415, 9.751, 12.381], [10.264, 0.127, 6.047], [8.093, 1.288, 9.262], [10.492, 5.839, 13.543], [2.106, 8.114, 10.09], [3.1, 5.446, 10.248], [5.944, 10.326, 12.019], [9.132, 2.937, 5.71], [0.816, 5.0, 5.634], [6.099, 10.469, 7.857], [0.48, 8.667, 12.178], [6.217, 2.586, 5.981], [9.75, 4.507, 8.1], [7.116, 5.53, 12.111], [9.269, 3.171, 7.314], [0.504, 5.069, 7.232], [4.152, 6.164, 5.922], [0.719, 6.55, 5.07], [4.427, 9.372, 10.021], [3.755, 4.588, 6.153], [0.24, 6.443, 10.902], [2.544, 9.824, 8.228], [3.454, 4.271, 7.717], [2.302, 6.248, 12.56], [7.463, 6.754, 8.239], [4.247, 4.641, 12.658], [8.132, 2.563, 11.532], [3.888, 0.28, 6.233], [4.923, 3.544, 5.654], [3.268, 8.69, 9.124], [9.679, 10.195, 7.51], [10.069, 6.013, 16.067], [2.871, 2.4, 21.978], [0.146, 2.392, 22.173], [4.276, 7.641, 22.468], [2.904, 0.643, 23.929], [8.155, 0.644, 23.93], [9.956, 4.159, 17.262], [9.615, 2.25, 18.134], [0.139, 5.888, 22.177], [8.149, 4.142, 23.944], [3.824, 9.752, 17.943], [8.433, 7.575, 18.19], [9.261, 4.148, 20.44], [4.011, 4.157, 20.28], [9.522, 4.139, 22.468], [2.9, 4.14, 23.939], [0.465, 0.637, 23.988], [3.931, 7.669, 20.192], [2.863, 5.886, 21.981], [1.768, 8.288, 15.643], [8.113, 5.886, 21.983], [8.474, 5.92, 19.688], [8.122, 2.402, 21.983], [0.146, 9.386, 22.169], [6.557, 2.13, 19.15], [8.006, 4.255, 18.29], [1.613, 2.391, 23.561], [8.152, 7.639, 23.934], [1.757, 0.722, 19.981], [5.711, 7.646, 23.998], [0.756, 9.183, 14.065], [0.422, 0.689, 18.476], [7.336, 7.505, 15.308], [10.258, 5.665, 18.561], [4.276, 4.143, 22.468], [6.864, 2.394, 23.565], [5.392, 9.391, 22.176], [2.132, 6.208, 17.271], [6.519, 6.125, 19.785], [5.107, 4.512, 17.88], [9.746, 8.932, 15.297], [1.472, 0.655, 16.783], [1.087, 3.718, 16.048], [0.461, 7.64, 23.993], [3.476, 9.469, 15.938], [5.715, 0.643, 23.991], [9.527, 7.637, 22.465], [5.708, 4.142, 23.997], [8.43, 9.256, 19.648], [4.281, 0.644, 22.464], [2.9, 7.639, 23.936], [6.859, 5.892, 23.568], [5.397, 2.395, 22.175], [8.376, 2.505, 19.756], [5.389, 5.894, 22.182], [2.519, 2.372, 16.584], [2.87, 9.39, 21.98], [4.71, 5.908, 19.345], [2.918, 9.416, 19.804], [1.216, 9.016, 18.846], [1.612, 9.387, 23.56], [5.63, 2.844, 13.633], [8.122, 9.39, 21.981], [3.073, 2.381, 19.793], [0.458, 4.138, 23.994], [9.532, 0.639, 22.463], [6.862, 9.391, 23.562], [4.249, 0.626, 20.255], [6.603, 9.576, 19.146], [1.608, 5.886, 23.565], [9.377, 7.638, 20.419], [5.496, 0.544, 18.456], [6.262, 3.488, 11.629], [2.769, 0.743, 13.407], [0.024, 7.652, 17.541], [2.94, 9.511, 13.808], [2.943, 2.521, 13.354], [4.043, 2.046, 17.94], [3.725, 3.849, 15.37], [3.462, 0.912, 15.209], [1.651, 2.798, 18.447], [6.525, 0.884, 16.737], [9.27, 0.645, 20.237], [6.291, 5.347, 15.534], [8.541, 3.929, 15.739], [3.504, 0.644, 11.727], [5.376, 8.958, 15.74], [2.026, 5.773, 15.423], [6.412, 3.465, 16.908], [5.541, 6.981, 15.888], [5.13, 6.976, 17.492], [4.914, 6.89, 11.559], [9.379, 9.905, 17.932], [7.706, 10.107, 13.907], [7.675, 9.613, 15.961], [4.091, 6.837, 15.027], [8.403, 5.738, 14.624]]}, "structure_after_r2SCAN": {"cell_angstrom": [10.5, 10.5, 29.0], "elements": "O Si O O Si O O O O O O O Si Si O O Si Si O O Si O O O O O O Si Si O Si Si O Si Si Si O Si O O O Si Si O O O O O Si Si O O Si Si O O O O O O Si O O O O Si O O O O Si O O O O Hf O O Hf O O O O O O O Hf O O O O O O Hf O O O O Hf O O O Hf Hf O O Hf Hf O O O O O O O O Hf O Hf O Hf Hf O Hf O Hf O Hf O Hf Hf O Hf O O Hf O Hf Hf O O Hf O Hf Ce V Ce O O O O O O O O O O O O Ce Ce V O O O O Ce O Ce", "tags": "1110101000100111000001001001111110110001010111110001001000010100101100101222221122111122212121221122121111222111111212221222212121112121222112111111111111111111111111111", "positions_angstrom": [[0.942, 3.986, 11.723], [0.609, 8.011, 10.647], [10.493, 1.687, 10.531], [10.174, 3.996, 5.002], [4.173, 3.48, 13.687], [6.128, 1.006, 5.48], [5.615, 1.305, 9.99], [4.032, 7.667, 8.103], [0.287, 7.834, 7.318], [8.171, 8.088, 7.667], [1.046, 0.74, 13.39], [9.475, 1.37, 5.393], [5.433, 10.312, 6.374], [3.46, 4.087, 9.326], [9.996, 8.625, 9.632], [8.543, 10.439, 11.362], [9.619, 8.668, 8.068], [2.504, 10.096, 6.636], [2.319, 4.42, 5.38], [2.261, 8.677, 5.834], [0.765, 8.012, 5.773], [6.906, 6.945, 9.744], [1.303, 0.606, 6.263], [10.314, 9.224, 5.162], [7.324, 8.158, 12.052], [5.412, 8.695, 6.056], [7.575, 3.194, 5.304], [0.818, 5.572, 12.027], [4.834, 0.15, 10.895], [4.946, 3.762, 9.889], [6.569, 6.921, 11.331], [8.889, 1.357, 10.666], [10.233, 4.033, 9.527], [4.936, 7.294, 6.799], [3.698, 5.893, 11.644], [0.771, 3.122, 10.361], [6.409, 2.52, 7.606], [6.594, 1.3, 8.667], [6.242, 6.45, 7.246], [2.243, 3.023, 9.66], [8.523, 5.543, 8.226], [7.419, 9.772, 12.353], [10.264, 0.127, 6.047], [8.105, 1.322, 9.22], [10.47, 5.826, 13.338], [2.143, 8.136, 10.096], [3.14, 5.449, 10.181], [5.924, 10.316, 12.019], [9.132, 2.937, 5.71], [0.816, 5.0, 5.634], [6.099, 10.469, 7.857], [0.448, 8.623, 12.125], [6.217, 2.586, 5.981], [9.75, 4.507, 8.1], [7.122, 5.546, 12.015], [9.269, 3.171, 7.314], [0.504, 5.069, 7.232], [4.152, 6.164, 5.922], [0.719, 6.55, 5.07], [4.477, 9.38, 9.982], [3.755, 4.588, 6.153], [0.308, 6.414, 10.744], [2.544, 9.824, 8.228], [3.454, 4.271, 7.717], [2.32, 6.207, 12.467], [7.463, 6.754, 8.239], [4.337, 4.668, 12.528], [8.194, 2.571, 11.49], [3.888, 0.28, 6.233], [4.923, 3.544, 5.654], [3.291, 8.705, 9.119], [9.679, 10.195, 7.51], [10.101, 6.04, 15.791], [2.974, 2.472, 21.618], [0.248, 2.464, 21.813], [4.378, 7.713, 22.109], [3.006, 0.715, 23.57], [8.258, 0.716, 23.57], [9.955, 4.207, 16.938], [9.66, 2.297, 17.798], [0.242, 5.96, 21.818], [8.252, 4.214, 23.584], [3.874, 9.838, 17.623], [8.443, 7.66, 17.839], [9.34, 4.201, 20.084], [4.098, 4.213, 19.931], [9.625, 4.21, 22.109], [3.002, 4.212, 23.579], [0.568, 0.709, 23.628], [4.025, 7.758, 19.845], [2.966, 5.958, 21.621], [1.794, 8.314, 15.402], [8.216, 5.958, 21.623], [8.517, 5.968, 19.38], [8.225, 2.474, 21.623], [0.249, 9.458, 21.81], [6.608, 2.189, 18.822], [8.039, 4.303, 17.977], [1.716, 2.463, 23.201], [8.255, 7.711, 23.574], [1.846, 0.786, 19.666], [5.814, 7.718, 23.638], [0.718, 9.281, 13.96], [0.48, 0.748, 18.192], [7.325, 7.548, 15.056], [10.287, 5.701, 18.25], [4.378, 4.214, 22.108], [6.967, 2.466, 23.206], [5.495, 9.463, 21.817], [2.194, 6.242, 17.014], [6.567, 6.199, 19.417], [5.134, 4.588, 17.55], [9.755, 8.881, 15.179], [1.485, 0.673, 16.452], [1.115, 3.766, 15.756], [0.564, 7.712, 23.633], [3.514, 9.502, 15.654], [5.818, 0.714, 23.631], [9.63, 7.709, 22.106], [5.811, 4.214, 23.637], [8.475, 9.333, 19.364], [4.384, 0.716, 22.105], [3.003, 7.711, 23.576], [6.962, 5.964, 23.209], [5.499, 2.467, 21.816], [8.429, 2.57, 19.426], [5.492, 5.966, 21.822], [2.527, 2.406, 16.296], [2.973, 9.462, 21.62], [4.747, 5.98, 19.027], [2.977, 9.48, 19.482], [1.285, 9.093, 18.531], [1.715, 9.459, 23.201], [5.627, 2.801, 13.465], [8.225, 9.462, 21.621], [3.14, 2.457, 19.471], [0.561, 4.21, 23.635], [9.635, 0.711, 22.103], [6.965, 9.463, 23.203], [4.339, 0.7, 19.913], [6.717, 9.639, 18.611], [1.711, 5.958, 23.205], [9.468, 7.708, 20.032], [5.523, 0.628, 18.138], [6.315, 3.482, 11.534], [2.735, 0.809, 13.229], [0.06, 7.703, 17.293], [2.91, 9.575, 13.558], [2.918, 2.611, 13.168], [4.099, 2.127, 17.599], [3.782, 3.883, 15.188], [3.532, 0.958, 14.938], [1.691, 2.818, 18.135], [6.54, 0.952, 16.408], [9.351, 0.713, 19.9], [6.271, 5.393, 15.186], [8.528, 3.964, 15.432], [3.497, 0.731, 11.568], [5.39, 8.989, 15.423], [2.042, 5.813, 15.175], [6.417, 3.496, 16.605], [5.534, 7.022, 15.552], [5.116, 7.033, 17.153], [4.922, 6.945, 11.502], [9.435, 9.964, 17.658], [7.798, 10.176, 13.836], [7.694, 9.603, 15.909], [4.079, 6.887, 14.686], [8.415, 5.813, 14.38]]}, "run_times": ["melt and quench of 2 cells with the learned potential PET-MAD, 64 runs (169 atoms): 2,076 to 7,426 s each on 4 vCPUs (AMD EPYC, Intel Xeon).", "r²SCAN relaxation, 126 runs (169 atoms): 527 to 4,284 s each on 16 vCPUs (AMD EPYC, Intel Xeon).", "HSE06 single point, 4 runs (169 atoms): 1,064 to 1,341 s each on 16 vCPUs (AMD EPYC, Intel Xeon).", "r²SCAN relaxation, with no result as it passed its time limit: 21,604 s on 16 vCPUs (Intel Xeon)."]}